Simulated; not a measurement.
{"formula": "Cs2Rb4Be2O5", "space_group": "C2/m", "property": "refractive index and optical absorption", "method": {"name": "r²SCAN by independent particles, moved to HSE06's gap, without excitons, local fields, phonons or spin–orbit coupling", "program": "dft", "known_error": "In our tests on 54 crystals with direct gaps over 1.2 eV, it missed the refractive index measured below the gap by 3% on average, while Abbe numbers were about a quarter too high, and absorption near the edge was often only half the measured."}, "notes": ["The onsets share the error of HSE06's gap. In our tests on 150 semiconductors to which it gave 1 to 4 eV, HSE06 missed the measured gap by 0.3 eV on average, and was up to about 1 eV too narrow in ionic ones.", "The remaining notes are on the crystal's structure and ground state.", "The gap in r²SCAN is typically 20 to 30% too narrow, by our tests."], "values": {"refractive_index_at_long_wavelengths": 1.75, "electronic_permittivity": 3.06, "refractive_index_at_589_nm": 1.78, "refractive_index_at_589_nm_by_polarisation": {"along b": 1.77, "nearly perpendicular to the ab plane": 1.78, "at 6° from a": 1.8}, "birefringence_at_long_wavelengths": 0.021, "birefringence_at_589_nm": 0.022, "abbe_number": 30, "onset_of_direct_absorption_at_1_per_μm_eV": 4.32, "onset_above_band_gap_eV": 0.53, "onset_of_direct_absorption_at_10_per_μm_eV": 5.17, "direct_absorption_at_589_nm_per_μm": 0, "efficiency_of_an_ideal_solar_cell_0.5_μm_thick_by_direct_absorption_percent": 0.0}, "structure": {"cell": {"a": 6.86, "b": 11.573, "c": 6.694, "beta": 97.2}, "sites": [["Cs", "4i", 0.3456, 0, 0.6982], ["Rb", "4g", 0, 0.2363, 0], ["Rb", "4h", 0, 0.2235, 0.5], ["Be", "4i", 0.1787, 0, 0.1782], ["O", "2a", 0, 0, 0], ["O", "8j", 0.2312, 0.3824, 0.7352]], "relaxed_in": "r²SCAN", "starting_structure": "a guess, made by putting other elements into another crystal's structure, and relaxing or resizing it with learned potentials"}, "ground_state": {"method": "r²SCAN", "program": "dft", "energy_above_hull_meV_per_atom": 4, "magnetic_order": "none"}, "notes_on_the_results": {"notes": ["Every transition is moved up by 0.82 eV, which makes the least direct gap 3.79 eV, as in HSE06. That is also its band gap.", "The transition across r²SCAN's least direct gap, at Γ, is forbidden or nearly so: its Kane energy 2|p|²/m is under 0.01 eV. The first transition at that point whose mean Kane energy is 1 eV or more lies 0.49 eV higher.", "Direct absorption that is under 1 per μm, but can still matter in a thick piece, begins at the least direct gap of 3.79 eV.", "Some polarisation reaches 1 per μm at 4.28 eV, and at 4.63 eV all of them do, a spread of 0.34 eV. The first polarisation lies at 44° from a and the last at 34° from c, 87° apart.", "Up to 11 eV, the mean ε₂, smoothed by 0.1 eV, has peaks of 2.7 at 6.4 eV, 2.5 at 7.1 eV and 2.7 at 8.0 eV."]}, "run_times": {"this_property": ["HSE06 single point with band energies (13 atoms, 36 k-points, bands at 3 k-points): 6 s on 16 vCPUs (AMD EPYC).", "r²SCAN single point with independent-particle optics (13 atoms, 80 k-points, 95 bands, k·p interpolation between the k-points): 57 s on 4 vCPUs (Intel Xeon).", "r²SCAN single point with independent-particle optics (13 atoms, 80 k-points, 1 k-point for the optics, 25 empty bands): 22 s on 4 vCPUs (Intel Xeon).", "Together these used 6.9 vCPU-minutes."]}}